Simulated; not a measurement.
{"formula": "ZnCrTiS4", "space_group": "Imma", "property": "magnetic ground state among collinear orders", "method": {"name": "r²SCAN", "program": "dft", "known_error": "On insulators without a U in our tests, it told rightly whether a magnet has a net moment or is an antiferromagnet in 124 of 135, missed measured ordered moments by 0.4 μB on average, and gave an order to 9 of 22 that really have none. Its competing phases and elements may have used one too. Put on one zero, their energies agreed within 0.13 meV per atom in nine of ten, but about one magnetic run in fifty ended in another state."}, "notes": ["The moments are spins alone, and a site's is that within a sphere whose radius is about 0.4 of its atom's shortest bond.", "A label such as S1 counts that element's sites, in the structure's order."], "caution": "Some of these results are doubtful; see the notes after them.", "structure": {"cell": {"a": 7.081, "b": 7.216, "c": 10.08}, "sites": [["Zn", "4e", 0, 0.25, 0.6279], ["Cr", "4a", 0, 0, 0], ["Ti", "4c", 0.25, 0.25, 0.25], ["S", "8h", 0, 0.012, 0.2405], ["S", "8i", 0.2301, 0.25, 0.0049]], "relaxed_in": "r²SCAN", "starting_structure": "a calculated one from the Alexandria database"}, "values": {"magnetic_order": "antiferromagnetic", "kind_of_order_is_decided_in_this_method": false, "net_moment_μB_per_formula_unit": 0.0, "site_moments_μB": {"Cr": [2.77, -2.77], "Ti": [0.72, -0.72, 0.69, -0.69], "S1": [0.03, -0.03], "S2": [0.05, -0.05]}, "list_of_orders": [{"order": "the ground state's order (spins opposed in half of the Ti–Ti pairs at 3.54 Å, 1/4 of the Cr–Ti pairs at 3.57 Å and none of the Cr–Cr pairs at 3.61 Å)", "energy_meV_per_magnetic_atom": -1.8}, {"order": "spins opposed in half of the Ti–Ti pairs at 3.54 Å, 3/4 of the Cr–Ti pairs at 3.57 Å and none of the Cr–Cr pairs at 3.61 Å", "energy_meV_per_magnetic_atom": -1.0}, {"order": "Cr opposed to Ti (spins opposed in none of the Ti–Ti pairs at 3.54 Å, all of the Cr–Ti pairs at 3.57 Å and none of the Cr–Cr pairs at 3.61 Å)", "energy_meV_per_magnetic_atom": -0.9}, {"order": "parallel spins", "energy_meV_per_magnetic_atom": 0}]}, "ground_state": {"method": "r²SCAN", "program": "dft", "energy_above_hull_meV_per_atom": 35}, "notes_on_the_results": {"notes": ["By their coarse meshes of k-points, the list's energies can be several meV off.", "The magnetic order is undecided, since the lowest states are too close to rank with confidence. One of them has a net moment of 2.0 μB per formula unit, and the values are for another. Spins are opposed in half of the Ti–Ti pairs at 3.54 Å and in 1/4 of the Cr–Ti pairs at 3.57 Å. The spins form (101) layers 2.9 Å apart, two up and two down.", "This is the lowest state found from 16 collinear starts. The list's distances and energies, per Cr or Ti atom, are from rougher runs with fewer k-points, on the structure relaxed from parallel spins. With the two compared states relaxed and with the full k-points, this state lies 4.3 meV per Cr or Ti atom below parallel spins. The list leaves out further states, from −0.7 up.", "In its magnetic order, a distortion strains the crystal by up to 0.3% and shifts atoms by up to 0.04 Å, which is averaged out in the structure that is given.", "Calculated moments can open a gap as narrow as this crystal's in one that is really a metal, as r²SCAN's do in TaSe₂, though a real gap may also be wider."]}}